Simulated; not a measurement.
{"property": "binding energies and charge levels of a defect pair", "host": "In₀.₅Ga₀.₅As, with In and Ga in alternate (001) planes (the real alloy is mostly random)", "formula": "InGaAs2", "space_group": "P-4m2", "defect": "Si on a site of In next to a vacancy of As", "symbol": "Si_In–v_As", "method": "The defects' values and the gaps are calculated by DFT, and not measured. The main ones are the hybrid HSE06's, with r²SCAN's beside them where those were obtained. The program is the DFT code, a plane-wave PAW code, at 420 eV, with one mean-value k-point in each supercell. In every functional the cell is held at r²SCAN's lattice, and the host's sites and the distances between them are r²SCAN's. At each charge r²SCAN relaxed many starts in the small cell (sites, bonds made or broken, spins and random moves), and the best of those in the main cell. HSE06 then relaxed the best few at the charges that might be stable, with further starts where a carrier might settle on one atom. In the main cell the lowest states' energies add r²SCAN's change from that k-point to a 2×2×2 mesh. Charged cells have Kumagai and Oba's correction (Phys. Rev. B 89, 195205), by our own code, with the static permittivity. Band edges are the perfect crystal's in the same functional, a hybrid's from a coarse mesh plus r²SCAN's change to a fine one, and they aren't shifted to the measured gap. As a check of the size, r²SCAN's lowest structures were relaxed again in the large cell. There is no spin–orbit coupling, dispersion term or vibrational energy. Each run's spin is collinear and fixed. Open shells with no net spin were tried only on dangling bonds in a covalent crystal, or where some moments had turned over by themselves. Holes on separate anions were mostly tried only with parallel spins, so their net spin is undecided.", "known_error": "Against 60 measured levels of pairs, most of them in Si and none a deep one in an oxide, this method's HSE06 missed by 0.09 eV on average and by at most 0.42, so close levels or spins may be in the wrong order, and 14 of the 60 came out metastable or at or beyond a band's edge. Against 18 measured binding energies HSE06 missed by 0.21 eV on average and by at most 0.74, nearly always binding too strongly. Other functionals' values weren't checked against measurements. Levels in wide-gap oxides and nitrides are probably less sure, since they move with the share of exact exchange. The large cell moved about 95% of r²SCAN's levels and bindings by 0.09 eV or less, though it tends to move a layered host's further. Searching 61 defects again, with three times the random moves, found a lower state in HSE06 for 5 of them, by 0.2 to 0.5 eV, and at 7 of 183 stable charges.", "definitions": "The two parts are nearest neighbours of their kinds of site, and an interstitial lies beside its partner or on an atom beside it. A binding energy is the separate parts' energy less the pair's, so it's positive where they attract. At a fixed charge the parts share it in the cheapest way that their counted states allow, which may leave a hole (h⁺) or an electron (e⁻) to the crystal. At a given Fermi level each has its own stable charge, and electrons come and go at that level. A neutral defect is the lowest of its neutral state and its charged ones with their carriers given to the crystal, at the band's edge or self-trapped. Each charge has the lowest sites, shape and spin that were found for it, so a level may join states on unlike sites. Levels are thermodynamic. Stable charges, structures and unlabelled values are HSE06's. A level at or just beyond an edge is of a localised state, and may lie inside the real gap, above all where HSE06's is too narrow. Another functional's values are for the same charges, from its own valence band, and may lie outside its own gap. They're left out where no such state was obtained in it, or its lowest isn't counted. A state isn't counted if a carrier has over 30% of its weight spread on the far half of the atoms, so shallow, hydrogen-like levels are missing, and such a donor or acceptor shows as charged across the gap. Nor is one in which the host breaks down at an extreme charge, by joining its anions with more holes than the parts bring or by further atoms leaving their sites, though most that have a milder charge's shape do count, as do most pairs with v_O at +2. Such states weren't searched in full. A state's energy is its cell's less the perfect cell's, with its electrons exchanged at the valence band's top and no reservoir for its atoms. Its nearest atoms are in Å from its middle. An atom's moment is the spin in its share of the cell, which can be a neighbour's dangling bond's. A small v is a vacancy.", "notes_with_values_in_HSE06_unless_they_name_another_method": ["Some of these results are doubtful; see the notes after them."], "band_gap_eV": {"HSE06": 0.63, "r2SCAN": 0.29}, "binding_energies": {"at_fixed_charge": [{"reaction": "Si_In(+1) + v_As(+1) → Si_In–v_As(+2)", "binding_eV": {"HSE06": -0.72, "r2SCAN": -0.7, "r2SCAN_in_the_large_cell": -0.69}}, {"reaction": "Si_In(+1) + v_As(+1) + 2 e⁻ → Si_In–v_As(0)", "binding_eV": {"HSE06": -0.33}}], "by_fermi_level_in_HSE06": [{"fermi_level": "the valence band's top", "reaction": "Si_In(+1) + v_As(+1) → Si_In–v_As(+2)", "binding_eV": {"HSE06": -0.72}}, {"fermi_level": "mid-gap", "reaction": "Si_In(+1) + v_As(+1) → Si_In–v_As(+2)", "binding_eV": {"HSE06": -0.72}}, {"fermi_level": "the conduction band's bottom", "reaction": "Si_In(+1) + v_As(+1) + 2 e⁻ → Si_In–v_As(0)", "binding_eV": {"HSE06": -0.33}}], "between_neutral_defects_in_HSE06": {"binding_eV": {"HSE06": -0.33}, "with_their_carriers_in_the_crystal": ["Si_In(+1)", "v_As(+1)"]}}, "stable_charges_in_HSE06": [2, 0], "charge_transition_levels": [{"transition": "(+2/0)", "above_valence_band_eV": {"HSE06": 0.43, "r2SCAN": 0.21, "r2SCAN_in_the_large_cell": 0.21}, "below_conduction_band_in_HSE06_eV": 0.2}], "levels_of_metastable_charges_between": [{"transition": "(+2/+1)", "above_valence_band_eV": {"HSE06": 0.56, "r2SCAN": 0.28}, "below_conduction_band_in_HSE06_eV": 0.07}, {"transition": "(+1/0)", "above_valence_band_eV": {"HSE06": 0.3, "r2SCAN": 0.13}, "below_conduction_band_in_HSE06_eV": 0.33}], "parts_alone": {"Si_In": {"stable_charges_in_HSE06": [1], "charge_transition_levels": []}, "v_As": {"stable_charges_in_HSE06": [1], "charge_transition_levels": []}}, "states": [{"method": "HSE06, with r²SCAN's change to the finer mesh in its energy", "charge": 4, "stable_for_fermi_levels_eV": null, "net_spin_μB": 0, "structure": "One Si lies 0.63 Å from a 4-fold site of In, with 3 As at 2.32 Å. A 4-fold site of As is empty, 3.25 Å from the Si.", "energy_eV": {"HSE06": 9826.337}, "of_which_Kumagai_Oba_correction_eV": 0.926}, {"method": "HSE06, with r²SCAN's change to the finer mesh in its energy", "charge": 3, "stable_for_fermi_levels_eV": null, "net_spin_μB": 1, "structure": "One Si lies on a 4-fold site of In, with 3 As at 2.38 to 2.40 Å. A 4-fold site of As is empty, 2.79 Å from the Si. Its largest moments, in μB, are 0.55 on Si.", "energy_eV": {"HSE06": 9825.872}, "of_which_Kumagai_Oba_correction_eV": 0.458}, {"method": "HSE06, with r²SCAN's change to the finer mesh in its energy", "charge": 2, "stable_for_fermi_levels_eV": [0.0, 0.43], "net_spin_μB": 0, "structure": "One Si lies 0.38 Å from a 4-fold site of In, with 3 As at 2.42 to 2.52 Å. A 4-fold site of As is empty, 2.40 Å from the Si.", "energy_eV": {"HSE06": 9825.504}, "of_which_Kumagai_Oba_correction_eV": 0.143, "nearest_atoms": ["Si 0.85 0.00 0.84", "In -2.45 0.00 0.78", "As 1.22 1.92 2.27", "As 1.21 -1.92 2.27", "As 2.91 0.00 -0.62", "Ga -0.88 2.56 -2.51", "Ga -0.88 -2.58 -2.52"]}, {"method": "HSE06, with r²SCAN's change to the finer mesh in its energy", "charge": 1, "stable_for_fermi_levels_eV": null, "net_spin_μB": 1, "structure": "One Si lies on a 4-fold site of In, with 3 As at 2.40 to 2.49 Å. A 4-fold site of As is empty, 2.50 Å from the Si. Its largest moments, in μB, are 0.23 on Ga and 0.18 on Si.", "energy_eV": {"HSE06": 9826.06}, "of_which_Kumagai_Oba_correction_eV": -0.008}, {"method": "HSE06, with r²SCAN's change to the finer mesh in its energy", "charge": 0, "stable_for_fermi_levels_eV": [0.43, 0.63], "net_spin_μB": 0, "structure": "One In lies between the sites, with 3 As at 2.73 to 2.93 Å, 1 Ga at 2.89 Å and 1 Si at 3.11 Å. One Si lies 0.30 Å from a 4-fold site of In, with 3 As at 2.41 to 2.51 Å and 1 In at 3.11 Å. A 4-fold site of As is empty, 1.65 Å from the In and 2.48 Å from the Si. A 4-fold site of In is empty, 1.05 Å from the In and 3.88 Å from the Si. The two empty sites are 2.62 Å apart. Those two atoms are 3.11 Å apart.", "energy_eV": {"HSE06": 9826.363}, "of_which_Kumagai_Oba_correction_eV": 0, "nearest_atoms": ["In -0.25 0.85 0.02", "Si 0.11 -2.18 -0.61", "As 1.88 1.57 -1.85", "Ga -1.88 -0.11 2.20", "As 0.06 3.52 1.02", "As 2.00 -2.52 -2.07", "As -1.84 -2.49 -2.03", "As -1.94 1.61 -1.98", "As 0.08 -4.22 0.85", "Ga 2.61 -0.35 2.75"]}, {"method": "HSE06, with r²SCAN's change to the finer mesh in its energy", "charge": -1, "stable_for_fermi_levels_eV": null, "net_spin_μB": 1, "structure": "One Si lies on a 4-fold site of In, with 3 As at 2.41 to 2.49 Å and 1 In at 2.83 Å. One In lies between the sites, with 1 Si at 2.83 Å, 2 Ga at 2.90 Å and 3 As at 3.08 to 3.11 Å. A 4-fold site of As is empty, 2.57 Å from the Si and 1.06 Å from the In. A 4-fold site of In is empty, 3.96 Å from the Si and 1.57 Å from the In. The two empty sites are 2.62 Å apart. Those two atoms are 2.83 Å apart. Its largest moments, in μB, are 0.17 on Ga, 0.17 on Ga and 0.11 on In.", "energy_eV": {"HSE06": 9827.273}, "of_which_Kumagai_Oba_correction_eV": 0.165}], "search": {"charges_tried": [-2, -1, 0, 1, 2, 3, 4, 5, 6], "r2SCAN_relaxations_in_the_small_cell": 423, "r2SCAN_relaxations_in_the_main_cell": 84, "HSE06_relaxations": 16}, "host_crystal": {"lattice": "relaxed in r²SCAN", "primitive_cell_Å": ["4.1527 0.0000 0.0000", "0.0000 4.1527 0.0000", "0.0000 0.0000 5.9236"], "atoms_Å": ["In 0.0000 0.0000 0.0000", "Ga 2.0764 2.0764 2.9618", "As 0.0000 2.0764 1.5987", "As 2.0764 0.0000 4.3249"], "static_permittivity_in_r2SCAN_xx_yy_zz": [13.7, 13.7, 13.3], "supercells": {"small": {"atoms": 64, "nearest_image_Å": 11.7}, "main": {"atoms": 216, "nearest_image_Å": 17.6, "matrix": [[3, -3, 0], [3, 3, 0], [0, 0, 3]], "k_point": [0.23, -0.23, -0.25]}, "large": {"atoms": 408, "nearest_image_Å": 24.2}}}, "notes_on_the_results": {"notes_with_values_in_HSE06_unless_they_name_another_method": ["Si_In–v_As(0) has more of the host's atoms off their sites than at +4, so its further carriers may be held by the rearranged host as much as by the defect."]}, "run_times": ["search of many r²SCAN relaxations, four at a time, in the small cell, 14 runs (63 to 64 atoms): 1,154 to 3,716 s each on 16 vCPUs (AMD EPYC, Intel Xeon).", "r²SCAN relaxation, in the main cell, 87 runs: 7 to 25 s each on one H100.", "HSE06 band edges, in the primitive cell (4 atoms): 13 s on 32 vCPUs (AMD EPYC).", "r²SCAN band edges, in the primitive cell, 2 runs (4 atoms): 5 to 14 s each on 32 vCPUs (AMD EPYC).", "HSE06 relaxation, in the main cell, 17 runs: 20 to 83 s each on one H100.", "r²SCAN single point, in the main cell on 2×2×2 k-points, 23 runs: 12 to 23 s each on one H100.", "r²SCAN single point, in the main cell, 8 runs: 5 to 9 s each on one H100.", "r²SCAN relaxation, in the large cell, 4 runs: 15 to 22 s each on one H100."]}